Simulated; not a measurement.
{"property": "XPS core-level shifts at a defect", "host": "β-Si₃N₄", "formula": "Si3N4", "space_group": "P6_3/m", "defect": "Ti on a site of Si next to a vacancy of N", "symbol": "Ti_Si–v_N(-1)", "charge": -1, "series": ["Core-level shifts of Ti in β-Si₃N₄", "Core-level shifts of the host's atoms around a guest on a site of Si next to a vacancy of N in β-Si₃N₄"], "method": "Every value is calculated by DFT, and not measured, in the plane-wave PAW program VASP 6.6.1. The cell has 168 sites, on a lattice from r²SCAN in our DFT code, with one mean-value k-point, a cutoff of 410 eV and the PAW files N, Si_GW and Ti_sv. The start is the lowest state of this charge in an earlier search of many sites, shapes and spins, in r²SCAN and HSE06. Its relaxation is in the meta-GGA r²SCAN, as a closed shell. That state's bonds, charges and core levels are used to choose at most three atoms, within 5.5 Å of the defect. On that structure, r²SCAN, the screened hybrid HSE06 and the GGA PBEsol give each one's binding energy as the difference of two total energies (ΔSCF), without and with a whole core hole. Its electron leaves the cell, the valence electrons relax, and the atoms and the other core electrons are held. The hole has no spin, and there is no spin–orbit coupling. Such an energy holds a constant of the PAW file, so only its shift is given, from a reference in the same supercell. Our own code aligns each cell with the perfect one by its far atoms' core levels, and takes out the potential of a charged defect's images, as Kumagai and Oba's point charges (Phys. Rev. B 89, 195205) in the crystal's calculated static permittivity. Bader charges are from critic2, with the smooth valence density summed in the whole density's basins, so they can differ from all-electron ones. The warm-ups start from neutral atoms' density, which in a charged cell draws a harmless warning from VASP's mixer (BRMIX).", "definitions": "A positive shift is to a higher binding energy. It's that between two peaks of one sample, with one Fermi level, in the limit of few defects. A defect that moves the Fermi level also moves all the peaks together, which isn't counted. A charged defect's own potential is counted, with no screening by free carriers or by a nearby defect of the other sign. The initial-state part is from the Kohn–Sham core level in the ground state, and the screening part is the rest, which is negative where the electrons screen the hole better than at the reference. The final state is the one that an SCF with a closed shell reached, and there are no satellites, widths or intensities. Few atoms lie beside a dilute defect, so a shift doesn't show that its peak could be seen. A small v is a vacancy.", "lab_check": "This method missed its lab check, whose mark was a mean miss of 25%. On 36 shifts of a host's atom with one or two known bonds changed, r²SCAN's mean miss was 0.63 eV, or 56% of the measured shifts' mean size (59% in HSE06 and 52% in PBEsol). Of the 34 that were measured at 0.3 eV or more, it gave 33 the right sign and 1 almost no shift, but it gave the smaller shift of Si–H in silicon the wrong sign. All are lines of O, C, Si, Ge or As, so no metal's line was checked, and none was measured at a lone defect in a bulk crystal. They are of the same bond at a surface, at an interface or in a film, where its strain, screening and charge differ. Our shift was too large in 13 of the 14 where our defect was charged (mostly O–H), and too small in 15 of the 22 where it was neutral. On 6 shifts between two forms of a guest, mostly in heavily doped or implanted samples, r²SCAN's mean miss was 2.55 eV (89%), with every sign right. Most of that miss is from two shifts in SiO₂ between forms of opposite charge, which it made about 2.5 times too large.", "known_error": "In our tests in r²SCAN, a cell about twice as large moved 35 shifts at 16 charged defects by a mean 0.02 eV (1.5% of their mean size) and at most 0.08, and 12 shifts at 6 neutral ones by a mean 0.04 eV (6%) and at most 0.15, at a deep defect in silicon. A cutoff of 600 eV with harder PAW files for the light elements moved 20 shifts by a mean 0.01 eV (0.7%). Like atoms' core levels in the perfect cells differ by up to 0.04 eV, and mostly by under 0.01, so a shift of under 0.1 eV means little. Searching 61 defects again, with three times the random moves, found a lower state at 7 of their 183 stable charges (4%).", "notes": ["Any electrons in the empty site are counted in its neighbours' Bader charges, and can be shared out unevenly among like atoms, so only their sum is reliable.", "In our tests on a few gas molecules, the frozen core of this PAW file for Si made Si 2p shifts about 10% larger than all-electron ΔSCF's in PySCF with bonds to F or Cl, and about 20% with bonds to O."], "lines": [{"line": "Ti 2p", "atom": "Ti1", "which": "the defect's own Ti", "neighbours_in_r²SCAN": "3 N at 1.96 to 2.08 Å and 1 Si at 2.51 Å", "Bader_charge_in_r²SCAN_e": 1.72, "against": "the line of Ti_Si(0) in the same crystal", "shift_eV": {"r²SCAN": -1.85, "HSE06": -2.23, "PBEsol": -1.65}, "agreement_between_methods": "The three methods agree on the sign. They span 0.58 eV, or 30% of their mean size.", "parts_in_r²SCAN_eV": {"initial_state": -1.38, "screening": -0.47}, "alignment_and_images_included_in_r²SCAN_eV": -0.47, "reference_sites_in_r²SCAN": [{"neighbours": "4 N at 1.88 Å", "Bader_charge_e": 2.04}]}, {"line": "N 1s", "atom": "N4", "which": "the N whose bonds the defect changes most, or one of several such, which is on or near a site of its own, 2.0 Å from the nearest part of the defect", "neighbours_in_r²SCAN": "2 Si at 1.69 to 1.70 Å and 1 Ti at 1.96 Å", "Bader_charge_in_r²SCAN_e": -2.11, "against": "the line of N on the same kind of site in the perfect crystal", "shift_eV": {"r²SCAN": -1.5, "HSE06": -1.52, "PBEsol": -1.41}, "shift_from_the_mean_line_of_all_its_sites_eV": {"r²SCAN": -1.4, "HSE06": -1.42, "PBEsol": -1.31}, "agreement_between_methods": "The three methods agree on the sign. They span 0.11 eV, or 7% of their mean size.", "parts_in_r²SCAN_eV": {"initial_state": -1.13, "screening": -0.37}, "alignment_and_images_included_in_r²SCAN_eV": -0.43, "reference_sites_in_r²SCAN": [{"is_this_atom's": true, "share": 0.75, "neighbours": "3 Si at 1.73 to 1.74 Å", "Bader_charge_e": -2.31, "shift_from_the_mean_eV": 0.1}, {"share": 0.25, "neighbours": "3 Si at 1.73 Å", "Bader_charge_e": -2.31, "shift_from_the_mean_eV": -0.3}]}, {"line": "Si 2p", "atom": "Si2", "which": "the Si whose bonds the defect changes most, or one of several such, which is on or near a site of its own, 1.6 Å from the nearest part of the defect", "neighbours_in_r²SCAN": "3 N at 1.78 to 1.81 Å", "Bader_charge_in_r²SCAN_e": 1.97, "against": "the line of Si in the perfect crystal", "shift_eV": {"r²SCAN": -1.73, "HSE06": -1.63, "PBEsol": -1.6}, "agreement_between_methods": "The three methods agree on the sign. They span 0.13 eV, or 8% of their mean size.", "parts_in_r²SCAN_eV": {"initial_state": -1.22, "screening": -0.51}, "alignment_and_images_included_in_r²SCAN_eV": -0.43, "reference_sites_in_r²SCAN": [{"neighbours": "4 N at 1.73 to 1.74 Å", "Bader_charge_e": 3.08}]}], "structure_in_r²SCAN": {"shape": "One Ti lies 0.48 Å from a 4-fold site of Si, with 3 N at 1.96 to 2.08 Å and 1 Si at 2.51 Å. A 3-fold site of N is empty, 1.28 Å from the Ti. The empty site of N is of kind 2 of 2, which has 3 Si at 1.73 Å in the perfect crystal.", "largest_force_eV_per_Å": 0.01, "triplet_above_the_closed_shell_at_this_structure_and_k_point_eV": 0.81, "nearest_and_most_shifted_atoms": {"columns": "atom, x, y and z (Å from the defect's middle), Bader charge (e), and initial-state shift (eV; N 1s, Si 2p and Ti 2p) from its own site in the perfect crystal, or for one of the defect's own atoms from its reference", "rows": ["Ti1 -0.158 -0.622 -0.001 +1.72 -1.38", "Si2 1.686 1.181 0.000 +1.97 -1.22", "Si3 -1.225 1.649 -0.001 +1.99 -1.24", "N4 -0.934 -1.529 -1.557 -2.11 -1.13", "N5 -0.935 -1.529 1.556 -2.11 -1.13", "N6 1.579 -1.767 -0.001 -2.16 -1.39", "N7 1.556 2.987 0.001 -2.30 -0.54", "N8 0.167 0.625 2.812 -2.30 -0.07", "N9 0.169 0.625 -2.815 -2.30 -0.07", "N10 -2.710 0.659 0.001 -2.31 -0.54", "N11 -1.285 2.633 1.453 -2.32 -0.47", "N12 -1.285 2.633 -1.454 -2.32 -0.47", "N13 2.641 0.884 1.471 -2.31 -0.67", "N14 2.641 0.884 -1.471 -2.31 -0.67", "Si15 -0.053 -1.105 2.928 +3.08 -0.68", "Si16 -0.052 -1.105 -2.929 +3.08 -0.68", "Si17 2.358 -2.229 1.426 +3.08 -0.76", "Si18 2.358 -2.230 -1.427 +3.08 -0.76"]}, "references": {"Ti_Si(0)": "One Ti lies on a 4-fold site of Si, with 4 N at 1.88 Å."}, "primitive_cell_Å": ["0.0000 0.0000 -2.9061", "3.8027 -6.5865 0.0000", "-7.6055 0.0000 0.0000"], "supercell_matrix": [[0, 2, 1], [0, 1, -1], [-4, -1, 0]], "nearest_image_Å": 13.2}, "run_times": ["r²SCAN relaxation in VASP, with core levels and a triplet's single point, 2 runs (167 to 168 atoms): 590 to 665 s each on 16 vCPUs (AMD EPYC).", "r²SCAN relaxation of the perfect cell in VASP, with core levels and Bader charges (168 atoms): 447 s on 16 vCPUs (AMD EPYC).", "r²SCAN single point in VASP, and its Bader charges in critic2, 3 runs (167 to 168 atoms): 176 to 440 s each on 16 vCPUs (AMD EPYC, Intel Xeon).", "r²SCAN single points without a core hole and with each, in VASP, from a semilocal warm-up, 4 runs (167 to 168 atoms): 382 to 2,741 s each on 16 vCPUs (AMD EPYC).", "HSE06 single point without a core hole, in VASP, from a semilocal warm-up, 3 runs (167 to 168 atoms): 684 to 1,175 s each on 16 vCPUs (AMD EPYC, Intel Xeon).", "HSE06 single point with a core hole, in VASP, from a semilocal warm-up, 7 runs (167 to 168 atoms): 697 to 5,969 s each on 16 vCPUs (AMD EPYC, Intel Xeon).", "PBEsol single points without a core hole and with each, in VASP, from a semilocal warm-up, 4 runs (167 to 168 atoms): 148 to 1,246 s each on 16 vCPUs (AMD EPYC, Intel Xeon).", "PBEsol single point without a core hole, in VASP, from a semilocal warm-up (168 atoms): 168 s on 16 vCPUs (AMD EPYC)."]}